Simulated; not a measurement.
{"formula": "Ca5(PO4)3F", "space_group": "P6_3/m", "property": "the elastic constants, and the bulk, shear and Young's moduli", "method": {"name": "small strains, starting from the crystal as relaxed in PBEsol", "program": "our DFT code", "run_in": "PBEsol", "as_run": ["Our DFT code strained the relaxed crystal, in PBEsol."], "in_general": "The cell is strained slightly along each independent direction, its atoms are relaxed, and the elastic constants are read from the stresses, in the ground state's own method and magnetic order. The moduli are Hill's means for a dense polycrystal at 0 K. They say how a perfect crystal gives at first, and nothing of when it yields or breaks. Our DFT code, VASP or ABINIT gives the forces and stresses, and our own scripts fit the constants to them. Outside our DFT code they also relax the atoms, and they correct VASP's stress for its cutoff."}, "notes": ["Our DFT code strained the relaxed crystal, in PBEsol."], "caution": "Some of these results are doubtful; see the notes after them.", "structure": {"cell": {"a": 9.343, "c": 6.844}, "sites": [["Ca", "4f", "1/3", "2/3", 0.0007], ["Ca", "6h", 0.0039, 0.2468, 0.25], ["P", "6h", 0.3986, 0.3686, 0.25], ["O", "6h", 0.159, 0.6734, 0.25], ["O", "6h", 0.5327, 0.1234, 0.25], ["O", "12i", 0.0863, 0.3412, 0.5682], ["F", "2a", 0, 0, 0.25]], "relaxed_in": "PBEsol", "starting_structure": "a measured one from the Crystallography Open Database"}, "values": {"bulk_modulus_in_GPa": null, "shear_modulus_in_GPa": null, "Young's_modulus_in_GPa": null}, "notes_on_the_results": {"notes": ["Stiffness: a strain of about 1% moves atoms by up to 0.16 Å, too far for the stresses to be taken as linear in it, so there are no reliable elastic constants. The crystal is very soft along that motion, or unstable. Atoms of the site O3 move furthest, one of them roughly along [21−1], under the strain ε₁ = −1%, ε₄ = −1.5% (x along a and y in the plane of a and b).", "A linear fit to the stresses all the same gives, in GPa, C₁₁ = 142, C₁₂ = 45.8, C₁₃ = 66.5, C₃₃ = 185, C₄₄ = 29.8 (atoms relaxed under strains of about 1%, x along a and y in the plane of a and b). Hill's mean of those gives a bulk modulus of 90.4 GPa and a shear modulus of 39.7 GPa. These numbers may be far off, and don't count as results."]}, "run_times": {"this_calculation": ["Our DFT code, PBEsol relaxation in a fixed cell for the elastic constants, 4 runs (42 atoms, 45 k-points): from 17 s (5 steps) to 40 s (7 steps) on 16 vCPUs, summing to 1.8 min."]}}